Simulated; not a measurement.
{"formula": "Pd3Bi", "space_group": "P6_3/mmc", "property": "plasma frequency and Fermi velocity", "method": {"name": "r²SCAN", "program": "The DFT code and BoltzTraP2 26.3.1", "known_error": "In our tests on 28 metals, its plasma frequencies missed the measured ones by 13% in the median and were mostly too high, most of all in the magnets Fe and FeSn, at 1.7 and 2.6 times the measured."}, "notes": ["BoltzTraP2 interpolated the bands from 300 irreducible k-points. The sums over the Fermi surface are at 300 K, without spin–orbit coupling. The plasma frequency is Drude's, unscreened. All electrons are taken to have one mean free path λ, which isn't calculated. Correlations that make electrons heavier are left out."], "caution": "The crystal's structure or ground state is in some doubt; see the notes after the results.", "values": {"plasma_frequency_eV": 4.43, "rms_fermi_velocity_1e5_m_per_s": 4.3, "resistivity_times_mean_free_path_1e-16_ohm_m2": 13.0, "lowest_plasma_frequency_eV": 3.74, "highest_plasma_frequency_eV": 5.55, "resistivity_times_mean_free_path_along_best_axis_1e-16_ohm_m2": 8.8, "resistivity_times_mean_free_path_along_worst_axis_1e-16_ohm_m2": 17.1}, "structure": {"cell": {"a": 5.791, "c": 4.758}, "sites": [["Pd", "6h", 0.8363, 0.6726, 0.25], ["Bi", "2c", "1/3", "2/3", 0.25]], "relaxed_in": "r²SCAN", "starting_structure": "a calculated one from the Alexandria database"}, "ground_state": {"method": "r²SCAN", "program": "dft", "energy_above_hull_meV_per_atom": 28, "magnetic_order": "none"}, "notes_on_the_results": {"notes": ["The plasma frequency is 3.74 eV in the ab plane and 5.55 along c, with a root mean square of 4.43. On their own k-mesh, these sums have 0.70 states per eV and atom at the Fermi level.", "The resistivity times λ is 17.1 × 10⁻¹⁶ Ω m² in the ab plane and 8.80 along c, with a harmonic mean of 13.0.", "The remaining notes are on the crystal's structure and ground state.", "The crystal lies 28 meV per atom above another structure of this formula, one from the Materials Project in space group Pmma."]}, "run_times": {"this_property": ["r²SCAN single point with band energies, 2 runs (8 atoms, 392 k-points): 13 s (bands at 60 k-points) and 21 s (bands at 152 k-points) on 4 vCPUs (Intel Xeon).", "r²SCAN single point with band energies, 3 runs (8 atoms, 392 k-points): from 11 s (bands at 300 k-points) to 24 s (bands at 320 k-points) on 16 vCPUs (Intel Xeon), summing to 50 s.", "BoltzTraP2, band interpolation and Boltzmann transport, 3 runs (8 atoms, 6 bands): from 7 s (60 irreducible k-points) to 8 s (152 irreducible k-points) on 4 vCPUs (Intel Xeon), summing to 22 s.", "Together these used 17 vCPU-minutes."]}}